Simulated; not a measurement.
{"property": "hyperfine couplings of a paramagnetic defect, as ESR and ENDOR would see them", "host": "germanium", "formula": "Ge", "defect": "B on a site of Ge next to a vacancy of Ge", "symbol": "B_Ge–v_Ge", "charge": 0, "spin_S": "1/2", "method": "Every coupling is calculated by DFT, and not measured, in the plane-wave PAW program VASP 6.6.1 (a patched build), with the tensors as in Szász, Hornos, Marsman and Gali (Phys. Rev. B 88, 075202). Each is under its method's name: the screened hybrid HSE06; DD-PBE0, an unscreened hybrid with a share of 1/ε∞ = 0.065 of exact exchange (with ε∞ from HSE06 in our DFT code); the meta-GGA r²SCAN; or the GGA PBEsol. With less exact exchange a trapped carrier tends to spread further. The cell has 216 sites, on the measured lattice (at 298 K, doi:10.1107/S0021889875010965), with one mean-value k-point, a cutoff of 400 eV and the PAW files B and Ge_GW. The starting structure and the spin came from an earlier search over sites, shapes and spins, in r²SCAN and HSE06 in our DFT code. HSE06 relaxed it at that spin, aiming at forces under 0.05 eV/Å. Each method was then made self-consistent at that one structure and spin, from HSE06's orbitals. To show the one k-point's error, which is probably smaller in the hybrids, PBEsol was also run on a 2×2×2 Monkhorst–Pack mesh. The contact term includes VASP's perturbative term for the core's polarisation at B, which VASP finds with a GGA's potential in every method. It leaves out the frozen core's polarisation at Ge. No quadrupole coupling is given for Ge, as the field gradient there depends too much on the PAW file or on spin–orbit coupling. The calculation is scalar-relativistic, with no spin–orbit coupling, and so has no g shift and no orbital term. It has no vibrations either. Nuclear spins, moments and abundances are from EasySpin's table, after Stone (IAEA INDC(NDS)-0658 and 0650).", "lab_check": "For nuclei other than transition-metal guests' own, the method passed its check against 73 measured couplings of 45 centres: HSE06's median error in a coupling's size was 7%, with 65 within 30%. DD-PBE0's was 7%, r²SCAN's 10% and PBEsol's 19%. HSE06's median error in 16 measured quadrupole couplings' sizes was 8%, and 58 of 71 centres had the point group of their source's model. Signs weren't checked, and many of the measured values were read from abstracts or from others' tables. Another 8 measured centres have no finished calculation.", "known_error": "In tests in HSE06 on a few centres, the largest coupling of the atom with the most spin changed by up to 7% in a cell twice as large (5 centres, in SiC, AlN, Si₃N₄ and HfO₂), by up to 3% with a higher cutoff and finer grids (9 centres), and by under 1% when relaxed further (10). In the first two of those tests, weaker couplings changed by up to 11% and 6%. All of those were at the Γ point. For five more centres in smaller cells of InGaZnO₄, In₂O₃ and ZnO, three of them at a mean-value point, the higher cutoff and finer grids changed none by over 4%. In narrower gaps the spin reaches further, and the errors are larger: for Se⁺ in Si, in PBEsol, 512 sites on a mesh changed the nearest Si's coupling by about 20%, and a weaker one by over a factor of two. Each PAW file was tested on a few small radicals or free ions, against all-electron X2C in PySCF in the same functional, with the coupling's operator by our own code. Each isotope below has VASP's error in a for the worst test with s-like spin, and for the worst with pure p or d spin, whose a comes from polarisation alone, where there was such a test. Those errors are percentages of the all-electron HSE06 value, and a positive one lies on the side away from zero. With p or d spin, much of r²SCAN's and PBEsol's difference from HSE06 in a is this error in the core's treatment, so b and the atoms' spins compare the functionals more fairly. The field gradients weren't tested in that way. Quadrupole couplings of B, Zn, Ga, Ge and In may be somewhat off. Searching 61 defects again, with three times the random moves, found a lower state at 7 of their 183 stable charges (4%).", "definitions": "Couplings are for H = S·A·I, with the state's whole spin S, and include the sign of the isotope's magnetic moment. The isotropic part a is the contact term. The axial part b is half of the dipolar principal value of largest size, so an axial tensor has a + 2b along its axis and a − b across it. At g = 2, 28.0 MHz splits a line by 1 mT. Vzz is the electric field gradient's principal value of largest size, and η is |Vxx − Vyy|/|Vzz|. In the methods other than HSE06, b and Vzz are from the principal values whose axes lie nearest to HSE06's. An atom's spin is the net spin, in electrons, of all the space that is nearer to it than to any other atom, so a vacancy's is shared among its neighbours. The parts by angular momentum are those within its PAW sphere, which misses much of a diffuse orbital and can take in some of a neighbour's. Places are in Å from the defect's middle. They and the axes are in the Cartesian frame of the primitive cell below. A small v is a vacancy.", "notes": ["In PBEsol on the mesh a level is partly filled, or a filled one lies above an empty one, so there the state isn't a gapped ground state at this spin.", "In PBEsol the largest coupling of the atom with the most spin differs between the one k-point and the mesh by 52% of the larger, so the other methods' values may be rough too."], "structure_in_HSE06": {"in_words": "One B lies 0.56 Å from a 4-fold site of Ge, with 3 Ge at 2.08 Å. A 4-fold site of Ge is empty, 3.01 Å from the B.", "atoms_as_element_x_y_z_spin": ["B -0.87 0.87 0.87 0.00", "Ge -1.84 1.85 -0.69 0.00", "Ge 0.69 1.85 1.84 0.00", "Ge -1.85 -0.69 1.85 0.00", "Ge 2.04 -2.19 0.25 0.03", "Ge -0.25 -2.20 -2.04 0.03", "Ge 2.22 0.43 -2.22 0.43"]}, "spin_on_all_atoms_by_element": {"HSE06": {"B": 0.0, "Ge": 1.0}, "DD-PBE0": {"B": 0.01, "Ge": 0.99}, "r²SCAN": {"B": 0.01, "Ge": 0.99}, "PBEsol": {"B": 0.02, "Ge": 0.98}, "PBEsol on the mesh": {"B": 0.05, "Ge": 0.95}}, "isotopes": {"¹¹B": {"I": "3/2", "γ/2π_MHz/T": 13.663, "Q_barn": 0.04059, "natural_abundance_percent": 80.1, "tests_on_radicals": {"with s-like spin": {"all_electron_a_in_HSE06_MHz": 375, "VASP's_error_percent": {"HSE06": 1, "r²SCAN": 2, "PBEsol": 4}}, "with pure p spin": {"all_electron_a_in_HSE06_MHz": -22.0, "VASP's_error_percent": {"HSE06": 99, "r²SCAN": -81, "PBEsol": 5}}, "VASP's_error_in_b_in_HSE06_percent": 2}}, "⁷³Ge": {"I": "9/2", "γ/2π_MHz/T": -1.49, "Q_barn": -0.19, "natural_abundance_percent": 7.73, "tests_on_radicals": {"with s-like spin": {"all_electron_a_in_HSE06_MHz": -209, "VASP's_error_percent": {"HSE06": 1, "r²SCAN": -2, "PBEsol": 1}}, "with pure p spin": {"all_electron_a_in_HSE06_MHz": -60.2, "VASP's_error_percent": {"HSE06": -3, "r²SCAN": -14, "PBEsol": 0}}, "VASP's_error_in_b_in_HSE06_percent": 1}}}, "about_the_shells": "No symmetry was imposed on the runs. The approximate point group has those of the crystal's operations that keep the nearby atoms within 0.07 Å (0.2 Å in a flexible network, if its bonds match), and the main spins and their couplings within 15%, in HSE06 or on a mesh if one was run. Spins and tensors are averaged over it, since the supercell and its k-point often have less symmetry than the defect. Where they split like nuclei by more than that, the group found is too low. A shell is the nuclei of one element that lie about as far from the defect's middle and whose principal values match within about 5% of the largest, by symmetry or by chance. Its values are their mean, and its place, neighbours and axis are those of one of them. Only the defect's own atoms, those with the most spin and the most strongly coupled are given, and none that lies nearly as close to the defect's image in the next cell. The values are for one frozen structure, whose spin can be gathered on fewer atoms than ESR finds. A real centre that hops or tunnels between like distortions shows their average, and one on another of the host's sites may differ.", "approximate_point_group": "Cs", "shells": [{"nucleus": "¹¹B", "count": 1, "role": "the defect's own", "place_Å": "-0.87 0.87 0.87", "from_the_nearest_atom_with_the_most_spin_Å": 4.39, "neighbours": "3 Ge at 2.08 Å", "spin_on_each_atom": {"HSE06": 0.001, "DD-PBE0": 0.008, "r²SCAN": 0.005, "PBEsol": 0.021, "PBEsol on the mesh": 0.053}, "isotropic_a_MHz": {"HSE06": 1.49, "DD-PBE0": 2.66, "r²SCAN": 2.8, "PBEsol": 4.53, "PBEsol on the mesh": 7.11}, "core's_part_of_a_in_HSE06_MHz": 0.01, "axial_b_MHz": {"HSE06": 0.26, "DD-PBE0": 0.52, "r²SCAN": 0.39, "PBEsol": 1.1, "PBEsol on the mesh": -1.24}, "principal_values_in_HSE06_MHz": [2.0, 1.24, 1.23], "axis_of_b_in_HSE06": "0.71 0.08 -0.71", "quadrupole_coupling_eQVzz/h_MHz": {"HSE06": 3.55, "DD-PBE0": 3.04, "r²SCAN": 3.23, "PBEsol": 2.74, "PBEsol on the mesh": 2.84}, "η_in_HSE06": 0.02}, {"nucleus": "⁷³Ge", "count": 1, "role": "the one with the most spin in HSE06", "caution": "Some of these results are doubtful; see the notes after them.", "place_Å": "2.22 0.43 -2.22", "neighbours": "3 Ge at 2.45 to 2.47 Å", "spin_on_each_atom": {"HSE06": 0.434, "DD-PBE0": 0.365, "r²SCAN": 0.415, "PBEsol": 0.294, "PBEsol on the mesh": 0.145}, "spin_in_its_sphere_in_HSE06": {"s": 0.052, "p": 0.189, "d": -0.001}, "isotropic_a_MHz": {"HSE06": -179, "DD-PBE0": -154, "r²SCAN": -168, "PBEsol": -135, "PBEsol on the mesh": -65.2}, "axial_b_MHz": {"HSE06": -19.7, "DD-PBE0": -16.4, "r²SCAN": -19.3, "PBEsol": -12.9}, "principal_values_in_HSE06_MHz": [-218, -159, -159], "axis_of_b_in_HSE06": "0.57 0.59 -0.57", "notes_on_the_results": {"caution": ["Between the one k-point and the mesh, PBEsol differs by over a third in this shell's largest hyperfine coupling, so every method is rough there."]}}, {"nucleus": "⁷³Ge", "count": 2, "caution": "Some of these results are doubtful; see the notes after them.", "place_Å": "2.04 -2.19 0.25", "from_the_nearest_atom_with_the_most_spin_Å": 3.61, "neighbours": "3 Ge at 2.47 to 2.54 Å", "spin_on_each_atom": {"HSE06": 0.033, "DD-PBE0": 0.032, "r²SCAN": 0.029, "PBEsol": 0.029, "PBEsol on the mesh": 0.067}, "spin_in_its_sphere_in_HSE06": {"s": 0.009, "p": 0.007, "d": 0.002}, "isotropic_a_MHz": {"HSE06": -34.2, "DD-PBE0": -29.0, "r²SCAN": -33.8, "PBEsol": -22.9, "PBEsol on the mesh": -60.5}, "axial_b_MHz": {"HSE06": -1.15, "DD-PBE0": -1.01, "r²SCAN": -1.13, "PBEsol": -0.82, "PBEsol on the mesh": -2.34}, "principal_values_in_HSE06_MHz": [-36.5, -33.6, -32.5], "axis_of_b_in_HSE06": "0.70 -0.52 0.50", "notes_on_the_results": {"caution": ["Between the one k-point and the mesh, PBEsol differs by over a third in this shell's largest hyperfine coupling, so every method is rough there."]}}, {"nucleus": "⁷³Ge", "count": 2, "caution": "Some of these results are doubtful; see the notes after them.", "place_Å": "0.87 -3.64 1.89", "from_the_nearest_atom_with_the_most_spin_Å": 5.95, "neighbours": "4 Ge at 2.45 to 2.48 Å", "spin_on_each_atom": {"HSE06": 0.027, "DD-PBE0": 0.026, "r²SCAN": 0.027, "PBEsol": 0.023, "PBEsol on the mesh": 0.021}, "spin_in_its_sphere_in_HSE06": {"s": 0.005, "p": 0.012}, "isotropic_a_MHz": {"HSE06": -17.7, "DD-PBE0": -17.2, "r²SCAN": -18.5, "PBEsol": -15.6, "PBEsol on the mesh": -8.13}, "axial_b_MHz": {"HSE06": -1.36, "DD-PBE0": -1.21, "r²SCAN": -1.36, "PBEsol": -1.0, "PBEsol on the mesh": -1.01}, "principal_values_in_HSE06_MHz": [-20.4, -16.5, -16.2], "axis_of_b_in_HSE06": "0.66 0.53 -0.54", "notes_on_the_results": {"caution": ["Between the one k-point and the mesh, PBEsol differs by over a third in this shell's largest hyperfine coupling, so every method is rough there."]}}, {"nucleus": "⁷³Ge", "count": 2, "caution": "Some of these results are doubtful; see the notes after them.", "place_Å": "2.28 3.37 -5.10", "from_the_nearest_atom_with_the_most_spin_Å": 4.11, "neighbours": "4 Ge at 2.44 to 2.47 Å", "spin_on_each_atom": {"HSE06": 0.037, "DD-PBE0": 0.036, "r²SCAN": 0.037, "PBEsol": 0.032, "PBEsol on the mesh": 0.018}, "spin_in_its_sphere_in_HSE06": {"s": 0.004, "p": 0.018, "d": 0.001}, "isotropic_a_MHz": {"HSE06": -15.1, "DD-PBE0": -14.5, "r²SCAN": -15.6, "PBEsol": -13.8, "PBEsol on the mesh": -6.51}, "axial_b_MHz": {"HSE06": -2.06, "DD-PBE0": -1.88, "r²SCAN": -2.11, "PBEsol": -1.56, "PBEsol on the mesh": -0.89}, "principal_values_in_HSE06_MHz": [-19.2, -13.2, -12.8], "axis_of_b_in_HSE06": "0.60 0.56 -0.56", "notes_on_the_results": {"caution": ["Between the one k-point and the mesh, PBEsol differs by over a third in this shell's largest hyperfine coupling, so every method is rough there."]}}, {"nucleus": "⁷³Ge", "count": 1, "caution": "Some of these results are doubtful; see the notes after them.", "place_Å": "5.11 0.55 -5.11", "from_the_nearest_atom_with_the_most_spin_Å": 4.09, "neighbours": "4 Ge at 2.45 to 2.46 Å", "spin_on_each_atom": {"HSE06": 0.036, "DD-PBE0": 0.035, "r²SCAN": 0.036, "PBEsol": 0.033, "PBEsol on the mesh": 0.016}, "spin_in_its_sphere_in_HSE06": {"s": 0.004, "p": 0.018, "d": 0.001}, "isotropic_a_MHz": {"HSE06": -13.6, "DD-PBE0": -13.6, "r²SCAN": -14.5, "PBEsol": -13.7, "PBEsol on the mesh": -4.78}, "axial_b_MHz": {"HSE06": -2.06, "DD-PBE0": -1.92, "r²SCAN": -2.1, "PBEsol": -1.65, "PBEsol on the mesh": -0.8}, "principal_values_in_HSE06_MHz": [-17.7, -11.7, -11.4], "axis_of_b_in_HSE06": "0.57 0.59 -0.57", "notes_on_the_results": {"caution": ["Between the one k-point and the mesh, PBEsol differs by over a third in this shell's largest hyperfine coupling, so every method is rough there."]}}, {"nucleus": "⁷³Ge", "count": 2, "place_Å": "3.66 1.93 -0.88", "from_the_nearest_atom_with_the_most_spin_Å": 2.47, "neighbours": "4 Ge at 2.45 to 2.47 Å", "spin_on_each_atom": {"HSE06": 0.047, "DD-PBE0": 0.045, "r²SCAN": 0.044, "PBEsol": 0.04, "PBEsol on the mesh": 0.023}, "spin_in_its_sphere_in_HSE06": {"s": 0.002, "p": 0.017, "d": 0.003}, "isotropic_a_MHz": {"HSE06": -6.83, "DD-PBE0": -7.01, "r²SCAN": -8.24, "PBEsol": -7.17, "PBEsol on the mesh": -5.42}, "axial_b_MHz": {"HSE06": -2.24, "DD-PBE0": -2.05, "r²SCAN": -2.21, "PBEsol": -1.77, "PBEsol on the mesh": -1.0}, "principal_values_in_HSE06_MHz": [-11.3, -5.07, -4.11], "axis_of_b_in_HSE06": "0.56 0.66 0.50"}, {"nucleus": "⁷³Ge", "count": 2, "caution": "Some of these results are doubtful; see the notes after them.", "place_Å": "0.87 4.78 -6.52", "from_the_nearest_atom_with_the_most_spin_Å": 6.26, "neighbours": "4 Ge at 2.45 to 2.46 Å", "spin_on_each_atom": {"HSE06": 0.019, "DD-PBE0": 0.019, "r²SCAN": 0.02, "PBEsol": 0.019, "PBEsol on the mesh": 0.011}, "spin_in_its_sphere_in_HSE06": {"s": 0.002, "p": 0.009}, "isotropic_a_MHz": {"HSE06": -7.9, "DD-PBE0": -7.88, "r²SCAN": -8.27, "PBEsol": -7.59, "PBEsol on the mesh": -4.7}, "axial_b_MHz": {"HSE06": -0.97, "DD-PBE0": -0.97, "r²SCAN": -1.04, "PBEsol": -0.93, "PBEsol on the mesh": -0.4}, "principal_values_in_HSE06_MHz": [-9.84, -7.04, -6.83], "axis_of_b_in_HSE06": "0.65 -0.56 0.52", "notes_on_the_results": {"caution": ["Between the one k-point and the mesh, PBEsol differs by over a third in this shell's largest hyperfine coupling, so every method is rough there."]}}], "agreement_between_methods": {"about": "Each is against HSE06. The overlap is 1 − Σ|s − s′|/Σ(|s| + |s′|) over all atoms, and is 1 where their spins are the same. The counts and the mean are over the shells above that have a principal value of 5 MHz or more in HSE06, and the mean is of the changes' sizes, in the principal value whose axis lies nearest to that of HSE06's largest.", "DD-PBE0": {"overlap_of_the_atoms'_spins": 0.92, "shells_with_the_same_sign_of_a": "7 of 7", "same_strongest_shell": true, "mean_change_in_the_largest_principal_value_percent": 6}, "r²SCAN": {"overlap_of_the_atoms'_spins": 0.96, "shells_with_the_same_sign_of_a": "7 of 7", "same_strongest_shell": true, "mean_change_in_the_largest_principal_value_percent": 5}, "PBEsol": {"overlap_of_the_atoms'_spins": 0.81, "shells_with_the_same_sign_of_a": "7 of 7", "same_strongest_shell": true, "mean_change_in_the_largest_principal_value_percent": 14}}, "host_crystal": {"space_group": "Fd-3m", "primitive_cell_Å": ["0.0000 2.8289 -2.8289", "-2.8285 -2.8288 0.0000", "0.0000 2.8289 2.8289"], "supercell_matrix": [[3, 6, 3], [3, 0, 3], [3, 0, -3]], "nearest_image_Å": 17}, "run_times": ["a rough start in PBEsol or PBEsol+U, an HSE06 relaxation, and the couplings in HSE06 and then in the three other methods, and in PBEsol on a mesh, in VASP (215 atoms): 12,976 s on 32 vCPUs (Intel Xeon)."]}